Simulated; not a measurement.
{"formula": "CsFeP2O7", "space_group": "P2_1/c", "property": "altermagnetism and spin splitting", "method": {"name": "r²SCAN+U (U = 2.5 eV on Fe)", "program": "dft", "known_error": "Its classing of a given order agreed with a second analysis for all 137 antiferromagnets in our tests, so it is as sure as the calculated order and structure."}, "notes": ["These values belong to the calculated collinear order, which may well not be the real one, and another order would have others.", "The remaining notes are on the crystal's structure and ground state.", "In our tests on oxides, the gap in r²SCAN with a U missed measured ones by 0.5 eV on average, and was about as often too wide as too narrow.", "r²SCAN+U can choose the wrong magnetic order, or give one to a crystal that really has none."], "caution": "Some of these results are doubtful; see the notes after them.", "values": {"is_altermagnet": false, "largest_spin_moment_within_a_sphere_μB": 4.09, "best_other_order_less_best_altermagnet_meV_per_magnetic_atom": -0.1}, "structure": {"cell": {"a": 7.712, "b": 9.997, "c": 8.43, "beta": 104.81}, "sites": [["Cs", "4e", 0.1961, 0.2049, 0.0389], ["Fe", "4e", 0.2402, 0.6008, 0.2585], ["P", "4e", 0.1317, 0.5925, 0.8341], ["P", "4e", 0.4234, 0.6258, 0.6815], ["O", "4e", 0.0117, 0.5005, 0.2651], ["O", "4e", 0.0941, 0.7349, 0.77], ["O", "4e", 0.1584, 0.5805, 0.0164], ["O", "4e", 0.3178, 0.5465, 0.7963], ["O", "4e", 0.3183, 0.6007, 0.5068], ["O", "4e", 0.3893, 0.0665, 0.7732], ["O", "4e", 0.433, 0.7273, 0.2322]], "relaxed_in": "r²SCAN+U (U = 2.5 eV on Fe)", "starting_structure": "a measured one from the Crystallography Open Database"}, "ground_state": {"method": "r²SCAN+U", "program": "dft", "energy_above_hull_meV_per_atom": 0, "magnetic_order": "antiferromagnetic"}, "notes_on_the_results": {"notes": ["In the calculated order, spins are parallel out to 5.16 Å, and opposed in all of the Fe–Fe pairs at 5.33 Å and in all at 5.34 Å. The real crystal's pattern can be another.", "It isn't an altermagnet, since an inversion takes one spin's atoms to the other's, which makes the two spins' bands the same at every k-point. Of the orders that were searched, the best altermagnet lies within 0.5 meV per Fe of it, which is too close to rank. That compares the best order of each sort on the structure and k-points of the search's rougher runs, and so leaves out what each gains by relaxing."]}}